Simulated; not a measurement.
{"subject": "Diffusion of Ni along the coincidence interface of Cu(111) with N-terminated TiN(111)", "series": ["Solutes and the host's own atoms diffusing along the coincidence interface of Cu(111) with N-terminated TiN(111), in which the moving element changes", "Diffusion of Ni along interfaces of Cu (fcc), in which the liner or cap changes"], "method": "Plane-wave PAW r²SCAN, at a cutoff of 510 eV, with no spin–orbit coupling, zero-point energy, tunnelling or entropy. The periodic cell has 147 sites and one defect, 8.8 Å from its images. Its size is fixed, as are the atoms at its second interface, 14.0 Å away through the Cu and 8.9 Å on the other side. The perfect crystal's cell has 108 sites, and meshes that are about as dense. A learned potential proposed the defect's forms and the hops between them, some of several atoms at once, from 4.5 Å into the Cu, where heights are negative, to 1.0 Å beyond the interface. The guest wasn't tried on the sites of the TiN or inside that, where it may lie lower. An optimiser of ours then relaxed on r²SCAN's forces the forms that might be lowest, and the forms and saddles of the lowest routes, aiming at 0.03 eV/Å, on 6 k-points and with a Gaussian smearing of 0.25 eV. It passed by those of the host's hops that the potential, corrected by the case's DFT results, put about 0.3 eV or more under their route's top. Hops in which atoms pass from site to site in a ring round the cell were left out. Each relaxed hop was traced from end to end, in steps that move no atom by more than about 1 Å, so a short one may have no points but its ends and its top. No frequencies were calculated. Each energy is a single point on 36 k-points, with a search for lower electronic states, extrapolated from a smearing of 0.15 eV. There the program solves a few k-points and interpolates to the rest, and the search's trials take a coarser mesh. The other methods are such single points on r²SCAN's deciding structures, on 36 k-points, scaled to their own volume of Cu: PBEsol (480 eV, lengths × 0.9964) and RPBE (480 eV, lengths × 1.0269). Lengths, charges and moments are r²SCAN's. A route is a chain of hops that carries Ni on without end, at least partly along the named direction, and its migration barrier is its highest point over that defect's lowest form. A guest and its vacancy or extra atom travel together, within about half the cell's width, so routes on which they part are left out. Each activation energy counts from the lowest state in its own cell, so where the interface binds the mover it can have a higher one than the crystal and still carry more. An activation energy adds the cost of forming that defect from the lowest state of Ni in the same cell, with the host's atoms taken from or given to the perfect crystal.", "known_errors": "In random cases without a gap, a second search, twice as hard and on another potential, changed the easiest direction's value by 0.03 eV on average (2% of the mean value), and by over 0.1 eV in 4 of 32, and the other direction's by 0.02 eV on average (1% of the mean value), and by over 0.1 eV in 3 of 32. In tests, mostly of metals' grain boundaries, a new search in a cell of about twice the area changed the easiest direction's value by 0.15 eV on average (8% of the mean value), and by over 0.1 eV in 7 of 12, and the other direction's by 0.13 eV on average (6% of the mean value), and by over 0.1 eV in 3 of 11. One ordered boundary or interface at 0 K isn't a real one, which is more disordered and has many routes.", "lab_check": "This sort missed its lab check, of activation energies along wires' interfaces. Differences between liners or caps were off by 0.39 eV, or 128% of their measured size. Real liners and caps are often amorphous, and ours are crystals.", "clean_interface": {"method": "r²SCAN", "surface_cells_of_wire_and_partner": [4, 3], "angle_between_their_shortest_lattice_vectors_deg": 30.0, "wire_strain_percent": 0, "partner_principal_strains_percent": [-2.4, -2.4], "wire_thickness_A": 14.0, "partner_thickness_A": 8.9, "wire_atoms_in_a_full_layer": 12, "wire_atoms_added_at_the_interface": 0, "wires_outer_layers": [{"atoms": 12, "spacing_from_the_partners_first_layer_A": 1.69}], "pairs_across_the_interface": {"Cu-N": {"shortest_A": 1.9, "within_2.44_A": {"pairs_per_nm2": 31.6, "mean_A": 2.13}}, "Cu-Ti": {"shortest_A": 2.81, "within_3.5_A": {"pairs_per_nm2": 27.1, "mean_A": 3.06}}}, "work_of_separation_J_m2": 2.07, "work_of_parting_one_layer_within_the_wire_J_m2": 3.47, "found_by": "learned potentials' searches over translations and the number of the wire's atoms, with the lowest forms relaxed in r²SCAN. The orientation and termination were chosen, and the interface was kept sharp."}, "in_the_perfect_crystal": [{"defect": "Ni on a site", "searched": {"PET-MAD": {"starts": 5, "forms": 1}, "r²SCAN": {"forms": 1}}, "forms": [{"form": "A", "Ni": {"neighbours_A": {"Cu": [2.51, 2.51, 2.51, 2.51, 2.52, 2.52, 2.52, 2.52, 2.52, 2.52, 2.52, 2.52]}, "next_atom_beyond_those_A": 3.57, "Voronoi_volume_A3": 11.3, "from_the_nearest_Cu_site_A": 0.0, "Bader_charge_e": -0.08, "moment_muB": 0.0}, "over_the_lowest_form_eV": {"r²SCAN": 0.0}}], "lowest_form_over_the_lowest_state_of_Ni_here_eV": {"r²SCAN": 0.0, "PBEsol": 0.0, "RPBE": 0.0}}, {"defect": "Ni in place of Cu, with one Cu vacancy", "searched": {"PET-MAD": {"starts": 20, "forms": 6, "paths": 10}, "r²SCAN": {"forms": 6, "paths": 2}}, "forms": [{"form": "A", "Ni": {"neighbours_A": {"Cu": [2.51, 2.51, 2.51, 2.51, 2.51, 2.51, 2.51, 2.51, 2.52, 2.52, 2.52, 2.52]}, "next_atom_beyond_those_A": 3.57, "Voronoi_volume_A3": 11.2, "from_the_nearest_Cu_site_A": 0.01, "Bader_charge_e": -0.09, "moment_muB": 0.0}, "emptiest_Cu_site_before_it_was_emptied": {"neighbours_A": {"Cu": [2.53, 2.53, 2.53, 2.53, 2.53, 2.53, 2.53, 2.53, 2.53, 2.53, 2.53, 2.53]}, "next_atom_beyond_those_A": 3.58, "Voronoi_volume_A3": 11.4}, "nearest_atom_to_that_site_now_A": 2.49, "Ni_to_that_A": 3.57, "over_the_lowest_form_eV": {"r²SCAN": 0.0}}, {"form": "B", "Ni": {"neighbours_A": {"Cu": [2.51, 2.51, 2.51, 2.51, 2.51, 2.52, 2.52, 2.52, 2.52, 2.52, 2.52, 2.54]}, "next_atom_beyond_those_A": 3.57, "Voronoi_volume_A3": 11.3, "from_the_nearest_Cu_site_A": 0.0, "Bader_charge_e": -0.08, "moment_muB": 0.0}, "emptiest_Cu_site_before_it_was_emptied": {"neighbours_A": {"Cu": [2.53, 2.53, 2.53, 2.53, 2.53, 2.53, 2.53, 2.53, 2.53, 2.53, 2.53, 2.53]}, "next_atom_beyond_those_A": 3.58, "Voronoi_volume_A3": 11.4}, "nearest_atom_to_that_site_now_A": 2.49, "Ni_to_that_A": 5.06, "over_the_lowest_form_eV": {"r²SCAN": 0.04}}, {"form": "C", "Ni": {"neighbours_A": {"Cu": [2.49, 2.49, 2.49, 2.49, 2.51, 2.51, 2.51, 2.51, 2.51, 2.51, 2.51]}, "next_atom_beyond_those_A": 3.56, "Voronoi_volume_A3": 11.9, "from_the_nearest_Cu_site_A": 0.0, "Bader_charge_e": -0.08, "moment_muB": 0.0}, "emptiest_Cu_site_before_it_was_emptied": {"neighbours_A": {"Cu": [2.53, 2.53, 2.53, 2.53, 2.53, 2.53, 2.53, 2.53, 2.53, 2.53, 2.53, 2.53]}, "next_atom_beyond_those_A": 3.58, "Voronoi_volume_A3": 11.4}, "nearest_atom_to_that_site_now_A": 2.48, "Ni_to_that_A": 2.53, "over_the_lowest_form_eV": {"r²SCAN": 0.09}}], "lowest_form_over_the_lowest_state_of_Ni_here_eV": {"r²SCAN": 1.14, "PBEsol": 1.24, "RPBE": 0.99}, "main_hops": [{"hop": 1, "between_forms": ["C", "C"], "atoms_that_move_A": [["Ni", 2.52]], "Ni_at_the_top": {"neighbours_A": {"Cu": [2.33, 2.33, 2.33, 2.33, 2.69, 2.7, 2.7, 2.7]}, "next_atom_beyond_those_A": 3.3, "Voronoi_volume_A3": 14.2, "Bader_charge_e": 0.02, "moment_muB": -0.0}, "top_over_its_two_ends_eV": {"r²SCAN": [1.05, 1.05]}, "top_over_the_lowest_form_eV": {"r²SCAN": 1.14}}], "lowest_route_in_any_direction": {"hops_in_a_repeat": 5, "repeat_A": 2.53, "highest_hop": 1, "migration_barrier_eV": {"r²SCAN": 1.14, "PBEsol": 1.14, "RPBE": 0.99}}}, {"defect": "Ni as an interstitial, or on a site beside an interstitial Cu atom", "not_calculated": "The learned potential put this defect's forms, and any routes that it found, over 1 eV above another's."}], "at_the_interface": [{"defect": "Ni on a site", "searched": {"PET-MAD": {"starts": 20, "forms": 4}, "r²SCAN": {"forms": 4}}, "forms": [{"form": "A", "Ni": {"height_A": -0.65, "neighbours_A": {"N": [2.02, 2.03]}, "next_atom_beyond_those_A": 2.51, "Voronoi_volume_A3": 10.6, "from_the_nearest_Cu_site_A": 0.16, "Bader_charge_e": 0.3, "moment_muB": 0.23}, "over_the_lowest_form_eV": {"r²SCAN": 0.0}}, {"form": "B", "Ni": {"height_A": -0.93, "neighbours_A": {"N": [1.82]}, "next_atom_beyond_those_A": 2.44, "Voronoi_volume_A3": 10.3, "from_the_nearest_Cu_site_A": 0.02, "Bader_charge_e": 0.13, "moment_muB": 0.0}, "over_the_lowest_form_eV": {"r²SCAN": 0.04}}, {"form": "C", "Ni": {"height_A": -2.86, "neighbours_A": {"Cu": [2.51, 2.51, 2.51, 2.51, 2.51, 2.51, 2.52, 2.52, 2.52, 2.53, 2.53, 2.54]}, "next_atom_beyond_those_A": 3.49, "Voronoi_volume_A3": 11.3, "from_the_nearest_Cu_site_A": 0.0, "Bader_charge_e": -0.06, "moment_muB": -0.0}, "over_the_lowest_form_eV": {"r²SCAN": 0.09}}], "lowest_form_over_the_lowest_state_of_Ni_here_eV": {"r²SCAN": 0.0, "PBEsol": 0.0, "RPBE": 0.0}}, {"defect": "Ni in place of Cu, with one Cu vacancy", "searched": {"PET-MAD": {"starts": 96, "forms": 64, "paths": 91}, "r²SCAN": {"forms": 14, "paths": 4, "further_tops_looked_at": 1}}, "forms": [{"form": "A", "Ni": {"height_A": -0.64, "neighbours_A": {"N": [2.02, 2.03]}, "next_atom_beyond_those_A": 2.52, "Voronoi_volume_A3": 10.7, "from_the_nearest_Cu_site_A": 0.17, "Bader_charge_e": 0.32, "moment_muB": 0.32}, "emptiest_Cu_site_before_it_was_emptied": {"height_A": -0.81, "neighbours_A": {"N": [2.17, 2.18]}, "next_atom_beyond_those_A": 2.51, "Voronoi_volume_A3": 10.9}, "nearest_atom_to_that_site_now_A": 2.19, "Ni_to_that_A": 4.34, "over_the_lowest_form_eV": {"r²SCAN": 0.0}}, {"form": "B", "Ni": {"height_A": -0.63, "neighbours_A": {"N": [2.02, 2.03]}, "next_atom_beyond_those_A": 2.53, "Voronoi_volume_A3": 10.7, "from_the_nearest_Cu_site_A": 0.18, "Bader_charge_e": 0.34, "moment_muB": 0.43}, "emptiest_Cu_site_before_it_was_emptied": {"height_A": -0.81, "neighbours_A": {"N": [2.17, 2.18]}, "next_atom_beyond_those_A": 2.51, "Voronoi_volume_A3": 10.9}, "nearest_atom_to_that_site_now_A": 2.19, "Ni_to_that_A": 5.04, "over_the_lowest_form_eV": {"r²SCAN": 0.03}}, {"form": "C", "Ni": {"height_A": -0.64, "neighbours_A": {"N": [1.99, 2.04]}, "next_atom_beyond_those_A": 2.48, "Voronoi_volume_A3": 11.1, "from_the_nearest_Cu_site_A": 0.18, "Bader_charge_e": 0.35, "moment_muB": 0.48}, "emptiest_Cu_site_before_it_was_emptied": {"height_A": -0.81, "neighbours_A": {"N": [2.17, 2.18]}, "next_atom_beyond_those_A": 2.51, "Voronoi_volume_A3": 10.9}, "nearest_atom_to_that_site_now_A": 2.18, "Ni_to_that_A": 2.51, "over_the_lowest_form_eV": {"r²SCAN": 0.03}}, {"form": "D", "Ni": {"height_A": -0.65, "neighbours_A": {"N": [2.02, 2.03]}, "next_atom_beyond_those_A": 2.48, "Voronoi_volume_A3": 11.0, "from_the_nearest_Cu_site_A": 0.16, "Bader_charge_e": 0.35, "moment_muB": 0.47}, "emptiest_Cu_site_before_it_was_emptied": {"height_A": -0.81, "neighbours_A": {"N": [2.17, 2.18]}, "next_atom_beyond_those_A": 2.51, "Voronoi_volume_A3": 10.9}, "nearest_atom_to_that_site_now_A": 2.17, "Ni_to_that_A": 2.57, "over_the_lowest_form_eV": {"r²SCAN": 0.07}}, {"form": "E", "Ni": {"height_A": -0.65, "neighbours_A": {"N": [2.02, 2.03]}, "next_atom_beyond_those_A": 2.48, "Voronoi_volume_A3": 11.0, "from_the_nearest_Cu_site_A": 0.16, "Bader_charge_e": 0.35, "moment_muB": 0.48}, "emptiest_Cu_site_before_it_was_emptied": {"height_A": -0.81, "neighbours_A": {"N": [2.17, 2.18]}, "next_atom_beyond_those_A": 2.51, "Voronoi_volume_A3": 10.9}, "nearest_atom_to_that_site_now_A": 2.17, "Ni_to_that_A": 2.55, "over_the_lowest_form_eV": {"r²SCAN": 0.07}}], "lowest_form_over_the_lowest_state_of_Ni_here_eV": {"r²SCAN": 0.29, "PBEsol": 0.45, "RPBE": 0.19}, "main_hops": [{"hop": 1, "between_forms": ["E", "C"], "atoms_that_move_A": [["Ni", 2.52]], "Ni_at_the_top": {"height_A": -0.88, "neighbours_A": {"N": [1.83]}, "next_atom_beyond_those_A": 2.3, "Voronoi_volume_A3": 13.3, "Bader_charge_e": 0.27, "moment_muB": 0.0}, "top_over_its_two_ends_eV": {"r²SCAN": [0.73, 0.76]}, "top_over_the_lowest_form_eV": {"r²SCAN": 0.8}}], "lowest_route_along_[-101]": {"hops_in_a_repeat": 12, "repeat_A": {"[-101]": 2.53, "[1-21]": 4.38}, "highest_hop": 1, "migration_barrier_eV": {"r²SCAN": 0.8, "PBEsol": 0.92, "RPBE": 0.56}}, "lowest_route_along_[1-21]": {"hops_in_a_repeat": 12, "repeat_A": {"[-101]": 2.53, "[1-21]": 4.38}, "highest_hop": 1, "migration_barrier_eV": {"r²SCAN": 0.8, "PBEsol": 0.92, "RPBE": 0.56}}}, {"defect": "Ni as an interstitial, or on a site beside an interstitial Cu atom", "not_calculated": "The learned potential put this defect's forms, and any routes that it found, over 1 eV above another's."}], "result": {"in the perfect crystal": {"carried_in_r²SCAN_by": "Ni in place of Cu, with one Cu vacancy", "activation_energy_eV": {"r²SCAN": 2.28, "PBEsol": 2.38, "RPBE": 1.98}}, "along [-101]": {"carried_in_r²SCAN_by": "Ni in place of Cu, with one Cu vacancy", "activation_energy_eV": {"r²SCAN": 1.08, "PBEsol": 1.37, "RPBE": 0.75}}, "along [1-21]": {"carried_in_r²SCAN_by": "Ni in place of Cu, with one Cu vacancy", "activation_energy_eV": {"r²SCAN": 1.08, "PBEsol": 1.37, "RPBE": 0.75}}, "segregation_energy_eV_negative_if_bound": {"r²SCAN": -0.07, "PBEsol": -0.12, "RPBE": -0.05}, "easiest_top_over_the_lowest_state_in_the_perfect_crystal_eV": {"r²SCAN": 1.02, "PBEsol": 1.26, "RPBE": 0.7}, "easiest_direction_less_the_perfect_crystal_eV": {"r²SCAN": -1.2, "PBEsol": -1.01, "RPBE": -1.23}, "agreement": "The methods agree on the sign. In r²SCAN, PBEsol and RPBE the activation energy is lower along the interface. They span 0.22 eV, or 18% of the largest.", "with_the_segregation_energy_counted": {"about": "That difference plus the segregation energy is the change in the activation energy of the flux of Ni, while it's dilute and in equilibrium with the perfect crystal. A strongly bound one soon fills its sites, and then gains less.", "easiest_direction_less_the_perfect_crystal_eV": {"r²SCAN": -1.26, "PBEsol": -1.12, "RPBE": -1.28}, "agreement": "The methods agree on the sign. In r²SCAN, PBEsol and RPBE that flux has a lower activation energy along the interface. They span 0.16 eV, or 12% of the largest."}, "log10_rates": {"about": "The common logarithm of (kT/h) exp(−E/kT), per second, with that activation energy as E. The prefactor is assumed, and entropies and correlation are left out, so it may be off by a few powers of ten.", "at_100_C": {"easiest direction": {"r²SCAN": -1.7, "PBEsol": -5.6, "RPBE": 2.8, "spread": 8.4}, "perfect crystal": {"r²SCAN": -17.9, "PBEsol": -19.3, "RPBE": -13.9, "spread": 5.4}}, "at_400_C": {"easiest direction": {"r²SCAN": 5.1, "PBEsol": 2.9, "RPBE": 7.5, "spread": 4.6}, "perfect crystal": {"r²SCAN": -3.9, "PBEsol": -4.7, "RPBE": -1.7, "spread": 3.0}}}}, "structures": {"of": "Ni in place of Cu, with one Cu vacancy, at the interface, relaxed in r²SCAN", "cell_A": [[7.5849, 4.3791, 0.0], [-7.5849, 4.3791, 0.0], [0.0, 0.0, 22.9093]], "interface_at_z_A": 11.45, "symbols": "Ti Ti Ti N N N Ti Ti Ti N N N Ti Ti Ti N N N Cu Cu Cu Cu Cu Cu Cu Cu Cu Cu Cu Cu N N N Ti Ti Ti N N N Ti Ti Ti N N N N N N Ti Ti Ti N N N Ti Ti Ti N N N N N N Ti Ti Ti N N N Ti Ti Ti N N N Cu Cu Cu Cu Cu Cu Cu Cu Cu Cu Cu Cu Cu Cu Cu Cu Cu Cu Cu Cu Cu Cu Cu Cu Cu Cu Cu Cu Cu Cu Cu Cu Cu Cu Cu Cu Cu Cu Cu Cu Cu Cu Cu Cu Cu Cu Cu Cu Cu Cu Cu Cu Cu Cu Cu Cu Cu Cu Cu Cu Cu Cu Cu Cu Cu Cu Cu Cu Cu Cu Ni", "lowest_form_A": [[1.69, 2.92, 18.44], [1.68, 0.01, 18.44], [4.21, 1.46, 18.44], [-0.0, 2.92, 19.38], [5.05, 0.01, 19.52], [2.52, 1.47, 19.52], [-0.84, 7.3, 18.44], [-0.85, 4.39, 18.44], [1.68, 5.84, 18.44], [-2.53, 7.3, 19.38], [2.52, 4.38, 19.52], [-0.0, 5.84, 19.52], [4.22, 7.3, 18.44], [4.21, 4.39, 18.44], [6.73, 5.84, 18.44], [2.52, 7.3, 19.38], [7.58, 4.38, 19.52], [5.05, 5.84, 19.52], [-0.0, 2.92, 21.28], [1.27, 0.71, 21.13], [3.8, 0.76, 21.13], [2.5, 2.93, 21.13], [-2.53, 7.3, 21.28], [-1.26, 5.09, 21.13], [1.27, 5.14, 21.13], [-0.03, 7.31, 21.13], [2.52, 7.3, 21.28], [3.8, 5.09, 21.13], [6.33, 5.14, 21.13], [5.03, 7.31, 21.13], [-0.02, 2.93, 12.39], [5.03, -0.02, 12.24], [2.53, 1.48, 12.24], [3.36, 0.02, 13.34], [0.84, 1.47, 13.34], [3.37, 2.92, 13.35], [1.68, 0.01, 14.66], [4.22, 1.46, 14.65], [1.68, 2.93, 14.66], [2.52, 1.46, 15.89], [0.0, 2.92, 15.88], [5.06, 0.01, 15.88], [0.84, 1.46, 17.12], [3.37, 2.92, 17.11], [3.37, 0.01, 17.11], [-2.52, 7.31, 12.38], [2.53, 4.36, 12.22], [0.03, 5.85, 12.25], [0.84, 4.4, 13.31], [-1.68, 5.82, 13.23], [0.84, 7.31, 13.34], [-0.85, 4.39, 14.64], [1.68, 5.84, 14.66], [-0.84, 7.3, 14.65], [-0.0, 5.84, 15.88], [-2.53, 7.3, 15.88], [2.53, 4.38, 15.89], [-1.69, 5.84, 17.11], [0.84, 7.3, 17.11], [0.84, 4.39, 17.11], [2.53, 7.3, 12.4], [7.58, 4.39, 12.25], [5.05, 5.84, 12.26], [5.9, 4.39, 13.34], [3.37, 5.83, 13.33], [5.88, 7.31, 13.31], [4.21, 4.38, 14.66], [6.74, 5.85, 14.66], [4.21, 7.3, 14.66], [5.06, 5.84, 15.89], [2.53, 7.3, 15.89], [7.59, 4.39, 15.89], [3.37, 5.84, 17.11], [5.89, 7.31, 17.11], [5.9, 4.39, 17.11], [1.26, 2.18, 0.32], [2.53, 0.01, 0.32], [5.05, 0.0, 0.28], [3.78, 2.19, 0.32], [2.52, 1.46, 2.39], [1.26, 3.65, 2.38], [-1.27, 3.65, 2.38], [-0.01, 1.46, 2.38], [1.26, 0.73, 4.45], [0.0, 2.92, 4.46], [2.53, 2.92, 4.45], [3.79, 0.73, 4.46], [2.52, 0.0, 6.53], [1.27, 2.18, 6.53], [3.78, 2.19, 6.53], [5.06, -0.0, 6.51], [1.29, 3.65, 8.6], [2.54, 1.46, 8.67], [-0.0, 1.45, 8.57], [-1.26, 3.66, 8.56], [3.86, 0.71, 10.68], [1.25, 0.72, 10.67], [0.0, 2.92, 10.51], [-1.26, 6.56, 0.32], [0.0, 4.39, 0.32], [2.52, 4.38, 0.28], [1.25, 6.57, 0.32], [-0.0, 5.84, 2.39], [-1.27, 8.03, 2.38], [-3.8, 8.03, 2.38], [-2.53, 5.84, 2.38], [-1.26, 5.11, 4.45], [-2.53, 7.3, 4.46], [-0.0, 7.3, 4.45], [1.26, 5.11, 4.45], [0.01, 4.38, 6.52], [-1.26, 6.56, 6.52], [1.26, 6.57, 6.51], [2.53, 4.37, 6.51], [-1.26, 8.02, 8.58], [-0.01, 5.83, 8.61], [-2.52, 5.82, 8.57], [-3.81, 8.03, 8.6], [-0.03, 7.22, 10.68], [1.19, 5.09, 10.66], [-2.54, 7.27, 10.51], [3.79, 6.56, 0.32], [5.06, 4.39, 0.32], [7.58, 4.38, 0.28], [6.3, 6.57, 0.32], [5.05, 5.84, 2.39], [3.79, 8.03, 2.38], [1.26, 8.03, 2.38], [2.52, 5.84, 2.38], [3.79, 5.11, 4.45], [2.53, 7.3, 4.45], [5.05, 7.3, 4.45], [6.32, 5.11, 4.45], [5.05, 4.38, 6.53], [3.79, 6.56, 6.52], [6.32, 6.56, 6.51], [7.58, 4.38, 6.5], [3.81, 8.03, 8.58], [5.06, 5.85, 8.62], [2.51, 5.82, 8.57], [1.24, 8.03, 8.58], [5.11, 7.34, 10.66], [6.3, 5.08, 10.66], [3.77, 5.13, 10.66], [2.52, 7.3, 10.51], [2.54, 2.91, 10.81]], "top_of_the_easiest_route_A": [[1.69, 2.92, 18.44], [1.68, 0.01, 18.44], [4.21, 1.46, 18.44], [-0.0, 2.92, 19.38], [5.05, 0.01, 19.52], [2.52, 1.47, 19.52], [-0.84, 7.3, 18.44], [-0.85, 4.39, 18.44], [1.68, 5.84, 18.44], [-2.53, 7.3, 19.38], [2.52, 4.38, 19.52], [-0.0, 5.84, 19.52], [4.22, 7.3, 18.44], [4.21, 4.39, 18.44], [6.73, 5.84, 18.44], [2.52, 7.3, 19.38], [7.58, 4.38, 19.52], [5.05, 5.84, 19.52], [-0.0, 2.92, 21.28], [1.27, 0.71, 21.13], [3.8, 0.76, 21.13], [2.5, 2.93, 21.13], [-2.53, 7.3, 21.28], [-1.26, 5.09, 21.13], [1.27, 5.14, 21.13], [-0.03, 7.31, 21.13], [2.52, 7.3, 21.28], [3.8, 5.09, 21.13], [6.33, 5.14, 21.13], [5.03, 7.31, 21.13], [0.02, 2.94, 12.39], [5.1, -0.0, 12.28], [2.52, 1.46, 12.26], [3.41, 0.02, 13.28], [0.87, 1.47, 13.33], [3.37, 2.94, 13.26], [1.7, 0.01, 14.66], [4.22, 1.47, 14.65], [1.7, 2.93, 14.66], [2.54, 1.47, 15.88], [0.0, 2.92, 15.9], [5.06, 0.01, 15.89], [0.85, 1.47, 17.12], [3.37, 2.93, 17.12], [3.37, 0.01, 17.12], [-2.5, 7.3, 12.39], [2.52, 4.43, 12.28], [0.02, 5.85, 12.28], [0.87, 4.39, 13.33], [-1.66, 5.83, 13.34], [0.85, 7.31, 13.32], [-0.83, 4.39, 14.67], [1.69, 5.86, 14.67], [-0.83, 7.31, 14.66], [0.0, 5.85, 15.9], [-2.53, 7.31, 15.88], [2.54, 4.39, 15.89], [-1.68, 5.85, 17.11], [0.84, 7.31, 17.12], [0.85, 4.39, 17.11], [2.55, 7.31, 12.38], [7.59, 4.39, 12.26], [5.08, 5.84, 12.29], [5.92, 4.39, 13.36], [3.39, 5.85, 13.35], [5.93, 7.3, 13.34], [4.22, 4.39, 14.66], [6.75, 5.85, 14.67], [4.23, 7.31, 14.66], [5.06, 5.85, 15.9], [2.54, 7.32, 15.89], [7.59, 4.39, 15.89], [3.37, 5.85, 17.12], [5.9, 7.31, 17.12], [5.9, 4.39, 17.12], [1.24, 2.17, 0.32], [2.5, 0.0, 0.32], [5.02, -0.01, 0.27], [3.75, 2.18, 0.32], [2.47, 1.44, 2.38], [1.21, 3.63, 2.37], [-1.33, 3.63, 2.37], [-0.06, 1.44, 2.37], [1.18, 0.7, 4.42], [-0.1, 2.89, 4.42], [2.45, 2.89, 4.44], [3.71, 0.7, 4.44], [2.42, -0.06, 6.46], [1.14, 2.15, 6.46], [3.68, 2.15, 6.5], [4.95, -0.03, 6.51], [1.17, 3.59, 8.56], [2.33, 1.36, 8.46], [-0.15, 1.41, 8.54], [-1.41, 3.61, 8.59], [1.07, 0.65, 10.59], [-0.07, 2.88, 10.51], [-1.29, 6.55, 0.32], [-0.03, 4.38, 0.32], [2.5, 4.37, 0.27], [1.22, 6.56, 0.31], [-0.06, 5.82, 2.39], [-1.32, 8.01, 2.38], [-3.85, 8.01, 2.38], [-2.59, 5.82, 2.38], [-1.35, 5.08, 4.45], [-2.61, 7.27, 4.45], [-0.08, 7.26, 4.44], [1.18, 5.07, 4.44], [-0.11, 4.34, 6.51], [-1.37, 6.52, 6.52], [1.15, 6.51, 6.5], [2.43, 4.33, 6.51], [-1.35, 8.0, 8.54], [-0.14, 5.76, 8.62], [-2.71, 5.79, 8.61], [-3.94, 7.93, 8.62], [-0.04, 7.21, 10.66], [1.15, 5.01, 10.66], [-1.47, 5.08, 10.66], [-2.48, 7.34, 10.51], [3.76, 6.55, 0.32], [5.03, 4.38, 0.32], [7.55, 4.37, 0.27], [6.27, 6.56, 0.32], [4.99, 5.82, 2.39], [3.74, 8.01, 2.37], [1.2, 8.01, 2.37], [2.47, 5.81, 2.37], [3.71, 5.08, 4.45], [2.44, 7.26, 4.43], [4.97, 7.27, 4.45], [6.23, 5.08, 4.44], [4.94, 4.35, 6.53], [3.68, 6.52, 6.52], [6.19, 6.53, 6.51], [7.48, 4.34, 6.48], [3.68, 8.01, 8.57], [4.9, 5.79, 8.64], [2.4, 5.77, 8.58], [1.14, 7.96, 8.54], [4.93, 7.3, 10.7], [6.18, 5.12, 10.66], [3.61, 4.98, 10.67], [2.46, 7.29, 10.5], [3.1, 1.84, 10.57]]}, "run_times": ["search for forms and paths on the learned potential PET-MAD, 12 runs (107 to 147 atoms): 2 to 5,309 s each on 8 vCPUs (AMD EPYC, Intel Xeon).", "search for forms and paths on the learned potential PET-MAD, 2 runs (146 to 148 atoms): 719 to 5,823 s each on 16 vCPUs (AMD EPYC, Intel Xeon).", "force constants on the learned potential PET-MAD, from which DFT's optimiser starts, 10 runs (146 to 147 atoms): 42 to 230 s each on 8 vCPUs (AMD EPYC, Intel Xeon).", "r²SCAN relaxations of forms, paths and saddles in the DFT code, 10 runs (146 to 147 atoms): 36 to 121 s each on one H100.", "r²SCAN single point, with a search for lower electronic states, in the DFT code, 16 runs (107 to 147 atoms): 31 to 56 s each on one H100.", "PBEsol stresses of the perfect crystal, for its lattice, in the DFT code (1 atoms): 4 s on 16 vCPUs (AMD EPYC).", "PBEsol single point, with a search for lower electronic states, in the DFT code, 11 runs (107 to 147 atoms): 25 to 44 s each on one H100.", "RPBE stresses of the perfect crystal, for its lattice, in the DFT code (1 atoms): 5 s on 16 vCPUs (AMD EPYC).", "RPBE single point, with a search for lower electronic states, in the DFT code, 11 runs (107 to 147 atoms): 26 to 43 s each on one H100.", "r²SCAN relaxations of forms, paths and saddles in the DFT code, 8 runs (107 to 108 atoms): 292 to 1,163 s each on 16 vCPUs (AMD EPYC 9755, Intel Xeon 6975P-C, Intel Xeon Platinum 8124M)."]}